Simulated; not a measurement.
{"series": "recombinative desorption, as the reaction changes (crystal: Si; face: (001)-2×1; cover of the other sites: none; site: the two atoms of one dimer; strain: strained by +1.5% in its plane)", "what_changes": "the reaction", "about": "These values are gathered from the members' own records, and the series may have further members that aren't given here. A pair of members is compared in the methods that have both. The methods disagree on it if two put it in opposite orders, each by more than any stated margin, and it's otherwise too close to tell if one is within that margin. Signs are counted likewise. A percentage is null where the mean size is within the margin. Agreement between methods doesn't show that they're right.", "quantities": [{"quantity": "the largest rise on the whole way from the reactants to the products, any desorption included, in eV", "methods_and_checks": ["Plane-wave PAW DFT on slabs in the DFT code, with no zero-point terms. A learned potential proposed the structures, r²SCAN+rVV10 converged them, and any other method is a single point on those. This sort of step missed our check against measurements. Against 6 measured barriers to the desorption of H₂ from Si, Ge and diamond, and of HCl and HBr from Ge, with zero-point terms added and the lowest of our mechanisms for each, r²SCAN+rVV10 was off by 0.33 eV on average (15% of their mean size), and too high in 4. On the same structures the error was 0.34 eV (15%) in HSE06-D3(BJ), 0.43 eV (19%) in rev-vdW-DF2, 0.49 eV (21%) in RPBE. Of 8 differences over 0.3 eV between those cases, r²SCAN+rVV10 had the right sign in 8, and was off by 0.63 eV (39%) on average. Most of the references rest on desorption peaks with an assumed prefactor, and are uncertain by about 15%. The largest misses, on diamond, are each for one mechanism. RPBE has no dispersion term, so can put a state that dispersion binds, as it does a large adsorbed molecule, far too high. The methods' agreement is therefore also counted without it."], "members": [{"member": "Cl* + H* → HCl(g), at the two atoms of one dimer (Si–Cl and Si–H)", "note": "No saddle was found. Its own record lists a doubt.", "r²SCAN+rVV10": 2.95, "HSE06-D3(BJ)": 2.86, "rev-vdW-DF2": 2.68, "RPBE": 2.42}, {"member": "H* + H* → H₂(g), at the two atoms of one dimer (Si–H and Si–H)", "r²SCAN+rVV10": 2.48, "HSE06-D3(BJ)": 2.45, "rev-vdW-DF2": 2.32, "RPBE": 2.32}], "agreement": {"margin": 0.03, "all methods but RPBE": {"on_each_member's_sign": {"agree": 2, "disagree": 0}, "on_each_pair's_order": {"agree": 1, "disagree": 0}}, "all methods": {"on_each_member's_sign": {"agree": 2, "disagree": 0}, "on_each_pair's_order": {"agree": 1, "disagree": 0}}, "HSE06-D3(BJ) against r²SCAN+rVV10": {"on_each_member's_sign": {"agree": 2, "disagree": 0}, "on_each_pair's_order": {"agree": 1, "disagree": 0}, "mean_difference": -0.06, "mean_absolute_difference_as_percent_of_the_mean_size": 2.2, "mean_absolute_difference_in_changes_between_members_as_percent_of_their_mean_size": 12.8}, "rev-vdW-DF2 against r²SCAN+rVV10": {"on_each_member's_sign": {"agree": 2, "disagree": 0}, "on_each_pair's_order": {"agree": 1, "disagree": 0}, "mean_difference": -0.215, "mean_absolute_difference_as_percent_of_the_mean_size": 7.9, "mean_absolute_difference_in_changes_between_members_as_percent_of_their_mean_size": 23.4}, "RPBE against r²SCAN+rVV10": {"on_each_member's_sign": {"agree": 2, "disagree": 0}, "on_each_pair's_order": {"agree": 1, "disagree": 0}, "mean_difference": -0.345, "mean_absolute_difference_as_percent_of_the_mean_size": 12.7, "mean_absolute_difference_in_changes_between_members_as_percent_of_their_mean_size": 78.7}}}, {"quantity": "the reaction energy, in eV", "methods_and_checks": ["Plane-wave PAW DFT on slabs in the DFT code, with no zero-point terms. A learned potential proposed the structures, r²SCAN+rVV10 converged them, and any other method is a single point on those. This sort of step missed our check against measurements. Against 6 measured barriers to the desorption of H₂ from Si, Ge and diamond, and of HCl and HBr from Ge, with zero-point terms added and the lowest of our mechanisms for each, r²SCAN+rVV10 was off by 0.33 eV on average (15% of their mean size), and too high in 4. On the same structures the error was 0.34 eV (15%) in HSE06-D3(BJ), 0.43 eV (19%) in rev-vdW-DF2, 0.49 eV (21%) in RPBE. Of 8 differences over 0.3 eV between those cases, r²SCAN+rVV10 had the right sign in 8, and was off by 0.63 eV (39%) on average. Most of the references rest on desorption peaks with an assumed prefactor, and are uncertain by about 15%. The largest misses, on diamond, are each for one mechanism. RPBE has no dispersion term, so can put a state that dispersion binds, as it does a large adsorbed molecule, far too high. The methods' agreement is therefore also counted without it."], "members": [{"member": "Cl* + H* → HCl(g), at the two atoms of one dimer (Si–Cl and Si–H)", "note": "Its own record lists a doubt.", "r²SCAN+rVV10": 2.95, "HSE06-D3(BJ)": 2.86, "rev-vdW-DF2": 2.68, "RPBE": 2.36}, {"member": "H* + H* → H₂(g), at the two atoms of one dimer (Si–H and Si–H)", "r²SCAN+rVV10": 2.13, "HSE06-D3(BJ)": 2.08, "rev-vdW-DF2": 1.85, "RPBE": 1.7}], "agreement": {"margin": 0.03, "all methods but RPBE": {"on_each_member's_sign": {"agree": 2, "disagree": 0}, "on_each_pair's_order": {"agree": 1, "disagree": 0}}, "all methods": {"on_each_member's_sign": {"agree": 2, "disagree": 0}, "on_each_pair's_order": {"agree": 1, "disagree": 0}}, "HSE06-D3(BJ) against r²SCAN+rVV10": {"on_each_member's_sign": {"agree": 2, "disagree": 0}, "on_each_pair's_order": {"agree": 1, "disagree": 0}, "mean_difference": -0.07, "mean_absolute_difference_as_percent_of_the_mean_size": 2.8, "mean_absolute_difference_in_changes_between_members_as_percent_of_their_mean_size": 4.9}, "rev-vdW-DF2 against r²SCAN+rVV10": {"on_each_member's_sign": {"agree": 2, "disagree": 0}, "on_each_pair's_order": {"agree": 1, "disagree": 0}, "mean_difference": -0.275, "mean_absolute_difference_as_percent_of_the_mean_size": 10.8, "mean_absolute_difference_in_changes_between_members_as_percent_of_their_mean_size": 1.2}, "RPBE against r²SCAN+rVV10": {"on_each_member's_sign": {"agree": 2, "disagree": 0}, "on_each_pair's_order": {"agree": 1, "disagree": 0}, "mean_difference": -0.51, "mean_absolute_difference_as_percent_of_the_mean_size": 20.1, "mean_absolute_difference_in_changes_between_members_as_percent_of_their_mean_size": 19.5}}}]}